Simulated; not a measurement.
{"film": "amorphous In–Sn oxide (In:Sn = 5:1)", "defect": "one added H", "series": "Added H atoms in amorphous In–Sn oxide (In:Sn = 5:1), from site to site", "method": "Plane-wave PAW DFT in our DFT code, at the one k-point (¼, ¼, ¼) and at the film's own fixed lattice. r²SCAN found the structures, with the middle of a smooth cutoff at 330 eV in the searches and then at 540 eV. HSE06, DD-PBE0 and HISS are single points at those structures, at 510 eV. DD-PBE0 has 1/ε∞ = 0.242 of exact exchange, by the film's calculated ε∞, and HISS is a double range-separated hybrid. An even number of electrons was relaxed without spin, and then tested for a lower magnetic state in r²SCAN, but in the hybrids only at saddles with a narrow gap. \"HSE06, relaxed\" is no single point, but has each structure converged again in HSE06. At each charge DFT relaxed starting structures about the site, and for a full shell that stayed there a learned potential proposed more. The lowest form at the site was taken, which needn't be the lowest in the cell. Where hops were searched, it then settled, step by step, into any lower minimum that it reaches with its electrons kept, either over less than 0.2 eV or, if that minimum is no hop away, by a way no higher than its lowest hop. Values are for the settled form unless they say otherwise. H was searched throughout one sphere, of radius 3.5 Å about an O, so its forms lie at different places. At +1 it's a hydroxyl. At −1 it was searched as H⁻ on metal, and separately as a hydroxyl beside two electrons that metals trap within 4.2 Å of the H, and a level takes the lower of those in each method unless it says otherwise. That second search mostly began by drawing two metals together as the O between them made way, or by making room for a lone pair on any Sn, Sb or Ge. It had no learned potential, hops or settling, so how fast its form arises is unknown, and charge 0 wasn't started from it. A hop moves an O or H by over 1.5 Å to another site, or changes what an H is bonded to. It keeps any trapped electrons at every minimum and saddle on its way, and in r²SCAN has a barrier back of at least 0.15 eV. Its barrier is r²SCAN's highest saddle over the start, with no zero-point energy or correction for images. Where it has several, those within 0.1 eV of that one were tested too, and some lower ones, as where its prefactor is large. Its rate adds the waiting time over any of them that lengthens the wait by a quarter or more in some method. An untested one may still be the slowest. A rate is along that one way, and counts no time in any minimum but the start. A hop's end may fall further. A single hop may be undone, so these aren't the activation energies of diffusion. Climbing-image nudged elastic bands (NEBs) ran towards the likeliest neighbouring minima. A saddle was sought at each hump, and any that converged was relaxed down both sides, until saddles, or NEBs with no hump, joined the two ends, or a few rounds had run. The lowest hops found are given, with each sort of end in turn. Rates are from harmonic transition-state theory with quantum modes and no thermal expansion, times Skodje and Truhlar's tunnelling factor for a parabolic barrier. A prefactor is one saddle's rate divided by exp(−barrier/kT), so it includes the zero-point energy, which the barrier leaves out. Every method's rate has r²SCAN's prefactor, in which any other mode within 15 cm⁻¹ of zero counts as 15. The modes are the whole cell's, at the lower cutoff. Structures and charges are r²SCAN's. A metal counts as bonded to O and to H within 2.65 and 2.45 Å for In and 2.6 and 2.35 Å for Sn. A bond to O is broken or made if it passes that by 0.15 Å on both sides. Coordinates are in Å from the O, the vacant site, the H or the middle of two H.", "film's_making": "The film is modelled by 6 cubic and periodic cells of 155 atoms, with no surface and no hydrogen of their own. They're fully oxidised (In at +3, Sn at +4), so no cation dopes them, and they have no carriers. A learned potential cooled each from a melt, at 30 K/ps from 1,900 to 700 K, at no pressure. Its cations began mixed at random, and cells so small can't show whether they would separate. 3 more of this film's cells were dropped for beginning to crystallise. r²SCAN relaxed the cells to zero pressure, though a cube keeps a shear stress, mostly of 1 to 2 GPa, and aged them: it put a vacancy (neutral, and +2) or a proton at each O, or a hydride beside each metal atom, relaxed, undid that and relaxed again, and kept forms that were over 0.04 eV lower with no O–O or metal–metal bond. A wider search can still find lower ones. A sputtered or ALD film isn't made so, and its structure may differ.", "known_errors": "A random sample of defects was repeated, across some tens of amorphous oxides of In or Sn with various other cations. At the same structures, 55 r²SCAN barriers differed in VASP by 0.04 eV (root mean square; 5% of their mean). Against the RPA at the same structures, 227 barriers differed by 14% of their mean in r²SCAN, 8% in HSE06, 7% in DD-PBE0 and 18% in HISS (root mean squares). On average r²SCAN's were 7% lower, and HISS's 7% higher. The following tests are of the same methods in amorphous In–Ga–Zn oxides, and not in this film. At 34 sites r²SCAN's search was repeated with twice the effort and another seed. Of their 50 lowest barriers, 37 stayed within 0.05 eV. The rest moved by a median of 24%, and three several-fold, mostly as the defect began in another form. At the full cutoff and with opposite finite differences, 12 hops' r²SCAN prefactors moved by 0.08 of a decade (root mean square; 20%), but the harmonic approximation itself wasn't tested. Converged again in cells eight times as large, in r²SCAN at the lower cutoff, 61 barriers moved by 0.10 eV (root mean square; 12% of their mean), and most where the defect rearranges the film widely. Nine more had saddles whose filled level lay over r²SCAN's conduction edge or within 0.3 eV of it, and at least four of those ionised. Even with their electrons kept at the defect, the nine fell by 25% on average (17% in HSE06 at those structures), and two by over 75%. ", "lab_check": "Nothing that this method gives for defects in this film has been checked against measurements. Against six measured amorphous oxides with Sn or Mg, HSE06's gaps were on average 31% too narrow, and HISS's and DD-PBE0's 12 and 15% off (root mean squares). What follows is of the same method in oxides of In, Ga and Zn alone. We found no measurement of single hops in a film, or of H⁻'s, so only H⁺'s long-range diffusion was tested. For H⁺ in crystalline In₂O₃, HSE06's diffusivity at 450 °C was 6 times the measured one, within our bar of 30 times, but its activation energy was 44% (0.21 eV) too high, which misses our bar of 25%. In amorphous InGaZnO₄, HSE06's diffusivity (a geometric mean of eight cells) was off from four measured ones by a factor of 12 (from the logarithms' root mean square), within the bar of 30, being about 12 times too low at 100 °C and 19 times too high at 400. Its activation energy was 54% (0.44 eV) over the slope through those four, which misses the bar of 25%, and the other methods' were 46 to 68% over. The search was widened after the first comparison, in which HSE06 had a factor of 14 and 61%. The four are from one study, by way of a later paper's figure, of films rich in H whose ratio we took to be 1:1:1, and don't lie on one line: deuterium's slope up to 200 °C is 0.89 eV, and H's from 300 °C is 1.29. In crystalline ZnO, where we set no bar as measured slopes disagree, HSE06's diffusivity at 300 °C was about 85 times two measured ones, which traps may lower. Models of films' anneals and transistors' drift that were built on like calculations have missed their tests against measurements.", "cell": {"atoms": "In50 Sn10 O95", "side_Å": 12.66, "film's_density_g/cm³": 6.92}, "site": "cell 5, site 128, an O that was chosen at random, apart from its cell's others", "charges": [{"charge": "+1", "start": {"hydrogen_is": "a hydroxyl", "hydrogen": [{"nearest_O_Å": 1.0, "next_O_Å": 1.63, "between_those_O_Å": 2.62, "nearest_O's_metals": "In at 2.12 Å (5 O), Sn at 2.26 Å (6 O)", "Bader_charge_e": 0.61}]}, "search": "16 relaxations at neighbouring places, 51 NEBs and 71 saddles", "hops": [{"hop": "the proton moves to another O", "saddles_on_the_way": 2, "H_moves_Å": [2.0], "film's_change": {"furthest_move": "In by 0.77 Å", "move_over_0.5_Å": "1 In and 1 O", "bonds_broken": "2 In–O", "bonds_made": "1 In–O"}, "saddle": {"its_unstable_mode_moves_most": "H", "hydrogen": [{"nearest_O_Å": 1.198, "next_O_Å": 1.25, "between_those_O_Å": 2.39, "nearest_O's_metals": "Sn at 2.16 Å (7 O), In at 2.17 Å (6 O), In at 2.35 Å (5 O)", "Bader_charge_e": 0.6}], "atoms_within_3.5_Å_of_the_moving_H_xyz": "H 0.00 0.00 0.00; O 0.90 0.77 -0.20; O -0.64 -1.06 -0.13; Sn 1.64 -0.99 -1.20; O -1.43 1.55 -1.57; Sn -1.67 -0.89 -1.88; O 1.75 -2.01 0.61; O 0.19 -0.67 -2.68; In 1.49 1.71 1.67; In -2.15 1.83 0.45; In -2.38 -1.53 1.20; In 0.54 2.49 -1.76; O -2.26 0.48 2.05; O -0.48 2.72 1.59; O 1.76 -0.32 2.72; O -3.25 -0.82 -0.65", "imaginary_wavenumber_cm⁻¹": 906}, "end": {"hydrogen_is": "a hydroxyl", "hydrogen": [{"nearest_O_Å": 0.99, "next_O_Å": 1.75, "between_those_O_Å": 2.63, "nearest_O's_metals": "Sn at 2.10 Å (6 O), In at 2.24 Å (6 O)", "Bader_charge_e": 0.61}]}, "end_over_the_start_eV": {"r²SCAN": 0.3, "HSE06": 0.36, "DD-PBE0": 0.35, "HISS": 0.38, "HSE06, relaxed": 0.36}, "barrier_eV": {"r²SCAN": 0.49, "HSE06": 0.58, "DD-PBE0": 0.57, "HISS": 0.69, "HSE06, relaxed": 0.57}, "barrier's_range_across_methods": {"eV": 0.21, "percent_of_their_mean": 35}, "zero-point_change_eV": -0.16, "other_saddles_that_slow_it": [{"over_r²SCAN's_highest_eV": {"r²SCAN": -0.2, "HSE06": -0.26, "DD-PBE0": -0.25, "HISS": -0.34}, "imaginary_wavenumber_cm⁻¹": 58, "zero-point_change_eV": -0.03, "prefactor_THz": {"100 °C": 14.0, "250 °C": 12.0, "400 °C": 11.0}}], "rates": {"100 °C": {"prefactor_THz": 8600.0, "log10_of_the_rate_per_second": {"r²SCAN": 9.0, "HSE06": 8.0, "DD-PBE0": 8.1, "HISS": 6.5, "HSE06, relaxed": 8.1}, "range_in_decades": 2.4, "H's_rate_over_D's": 1.9}, "250 °C": {"prefactor_THz": 3000.0, "log10_of_the_rate_per_second": {"r²SCAN": 10.2, "HSE06": 9.7, "DD-PBE0": 9.7, "HISS": 8.7, "HSE06, relaxed": 9.7}, "range_in_decades": 1.4, "H's_rate_over_D's": 1.4}, "400 °C": {"prefactor_THz": 1800.0, "log10_of_the_rate_per_second": {"r²SCAN": 10.8, "HSE06": 10.5, "DD-PBE0": 10.5, "HISS": 9.9, "HSE06, relaxed": 10.5}, "range_in_decades": 0.9, "H's_rate_over_D's": 1.2}}, "notes": ["Its prefactor is unusually large, as the modes are much softer at the saddle. The harmonic rate may be too high.", "Its rates, and H's over D's (in r²SCAN), count the other saddle given too, while the barrier and the prefactor beside them are those of r²SCAN's highest alone. A height over it is from single points at both saddles, as the search left them, with spin tested only at a narrow gap. Relaxed HSE06 takes HSE06's."]}, {"hop": "the proton moves to another O", "saddles_on_the_way": 2, "at_the_highest": "H turns on its O", "H_moves_Å": [3.05], "film's_change": {"furthest_move": "O by 1.09 Å", "move_over_0.5_Å": "2 O and 1 In", "bonds_broken": "1 In–O and 1 Sn–O", "bonds_made": "1 In–O"}, "saddle": {"its_unstable_mode_moves_most": "H", "hydrogen": [{"nearest_O_Å": 0.968, "next_O_Å": 2.4, "between_those_O_Å": 3.19, "nearest_O's_metals": "In at 2.17 Å (5 O), In at 2.35 Å (6 O)", "Bader_charge_e": 0.54}], "atoms_within_3.5_Å_of_the_moving_H_xyz": "H 0.00 0.00 0.00; O -0.55 -0.76 0.23; O -0.26 2.26 -0.75; In 2.43 0.50 0.07; In -1.00 -0.58 2.34; In -1.93 -0.61 -1.67; O 2.19 -1.24 1.36; O 2.07 -0.07 -2.00; O 1.60 2.20 1.11; O -1.64 1.46 2.10; In -2.22 2.20 0.19; O -0.74 0.34 -3.16; O -3.26 -0.50 -0.16; O 1.19 -2.95 -0.97", "imaginary_wavenumber_cm⁻¹": 231}, "end": {"hydrogen_is": "a hydroxyl", "hydrogen": [{"nearest_O_Å": 0.992, "next_O_Å": 1.79, "between_those_O_Å": 2.75, "nearest_O's_metals": "Sn at 2.17 Å (6 O), In at 2.21 Å (6 O), In at 2.27 Å (5 O)", "Bader_charge_e": 0.6}]}, "end_over_the_start_eV": {"r²SCAN": 0.23, "HSE06": 0.27, "DD-PBE0": 0.27, "HISS": 0.27, "HSE06, relaxed": 0.27}, "barrier_eV": {"r²SCAN": 0.52, "HSE06": 0.57, "DD-PBE0": 0.56, "HISS": 0.59, "HSE06, relaxed": 0.56}, "barrier's_range_across_methods": {"eV": 0.08, "percent_of_their_mean": 14}, "zero-point_change_eV": -0.04, "rates": {"100 °C": {"prefactor_THz": 79.0, "log10_of_the_rate_per_second": {"r²SCAN": 6.9, "HSE06": 6.3, "DD-PBE0": 6.3, "HISS": 5.9, "HSE06, relaxed": 6.3}, "range_in_decades": 1.1, "H's_rate_over_D's": 1.2}, "250 °C": {"prefactor_THz": 75.0, "log10_of_the_rate_per_second": {"r²SCAN": 8.9, "HSE06": 8.4, "DD-PBE0": 8.5, "HISS": 8.1, "HSE06, relaxed": 8.4}, "range_in_decades": 0.7, "H's_rate_over_D's": 1.1}, "400 °C": {"prefactor_THz": 76.0, "log10_of_the_rate_per_second": {"r²SCAN": 10.0, "HSE06": 9.6, "DD-PBE0": 9.7, "HISS": 9.4, "HSE06, relaxed": 9.7}, "range_in_decades": 0.6, "H's_rate_over_D's": 1.1}}}, {"hop": "the proton moves to another O", "saddles_on_the_way": 1, "H_moves_Å": [2.17], "film's_change": {"furthest_move": "O by 0.97 Å", "move_over_0.5_Å": "2 O", "bonds_broken": "1 Sn–O"}, "saddle": {"its_unstable_mode_moves_most": "H", "hydrogen": [{"nearest_O_Å": 1.115, "next_O_Å": 1.4, "between_those_O_Å": 2.5, "nearest_O's_metals": "Sn at 2.06 Å (5 O), Sn at 2.29 Å (7 O), Sn at 2.37 Å (5 O)", "Bader_charge_e": 0.6}], "atoms_within_3.5_Å_of_the_moving_H_xyz": "H 0.00 0.00 0.00; O 0.43 -0.98 -0.32; O -0.73 1.05 0.56; Sn -1.28 -1.88 0.40; In 1.30 2.06 0.54; O 1.49 0.37 2.03; O -2.21 -1.09 -1.14; O 1.41 1.70 -1.60; Sn 1.94 -1.49 1.31; In -2.33 1.13 -1.12; O -0.03 -2.23 1.99; O 2.88 -1.18 -0.74; In -1.45 1.13 2.69; Sn 1.67 -2.01 -2.05; O -2.59 -1.33 1.77; In 0.37 0.93 -3.33", "imaginary_wavenumber_cm⁻¹": 472}, "end": {"hydrogen_is": "a hydroxyl", "hydrogen": [{"nearest_O_Å": 0.971, "next_O_Å": 2.13, "between_those_O_Å": 2.87, "nearest_O's_metals": "Sn at 2.14 Å (5 O), Sn at 2.20 Å (6 O)", "Bader_charge_e": 0.59}]}, "end_over_the_start_eV": {"r²SCAN": 0.67, "HSE06": 0.71, "DD-PBE0": 0.7, "HISS": 0.73, "HSE06, relaxed": 0.69}, "barrier_eV": {"r²SCAN": 0.88, "HSE06": 0.99, "DD-PBE0": 0.98, "HISS": 1.12, "HSE06, relaxed": 0.98}, "barrier's_range_across_methods": {"eV": 0.24, "percent_of_their_mean": 24}, "zero-point_change_eV": -0.15, "rates": {"100 °C": {"prefactor_THz": 2200.0, "log10_of_the_rate_per_second": {"r²SCAN": 3.5, "HSE06": 2.0, "DD-PBE0": 2.1, "HISS": 0.2, "HSE06, relaxed": 2.1}, "range_in_decades": 3.2, "H's_rate_over_D's": 2.7}, "250 °C": {"prefactor_THz": 920.0, "log10_of_the_rate_per_second": {"r²SCAN": 6.5, "HSE06": 5.4, "DD-PBE0": 5.5, "HISS": 4.2, "HSE06, relaxed": 5.5}, "range_in_decades": 2.3, "H's_rate_over_D's": 2.1}, "400 °C": {"prefactor_THz": 580.0, "log10_of_the_rate_per_second": {"r²SCAN": 8.2, "HSE06": 7.4, "DD-PBE0": 7.4, "HISS": 6.4, "HSE06, relaxed": 7.4}, "range_in_decades": 1.8, "H's_rate_over_D's": 1.8}}}]}, {"charge": "−1", "start": {"hydrogen_is": "H on metal", "hydrogen": [{"nearest_O_Å": 2.273, "its_metals": "Sn at 1.82 Å (5 O), In at 1.86 Å (5 O)", "Bader_charge_e": -0.44}]}, "search": "22 relaxations at neighbouring places, 14 NEBs and 22 saddles", "ionising": "It can give electrons to the conduction band, as it becomes a hydroxyl. In r²SCAN the lowest such way found has its top 0.47 eV over the start. That is only an upper bound, and has no rate, since the band lies well over its true edge at this k-point. That way is lower than any hop that was found at this charge, so in r²SCAN it would probably ionise first.", "hops": [{"hop": "H moves among the metals", "saddles_on_the_way": 1, "H_moves_Å": [5.04], "film's_change": {"furthest_move": "O by 0.93 Å", "move_over_0.5_Å": "3 O and 1 In", "bonds_broken": "2 In–O", "bonds_made": "1 In–O and 1 Sn–O"}, "saddle": {"its_unstable_mode_moves_most": "H", "hydrogen": [{"nearest_O_Å": 2.239, "its_metals": "In at 1.73 Å (5 O), In at 2.44 Å (6 O)", "Bader_charge_e": -0.33}], "atoms_within_3.5_Å_of_the_moving_H_xyz": "H 0.00 0.00 0.00; In 1.69 0.22 0.28; O -2.12 -0.13 0.72; O -1.14 0.33 -2.12; In -1.80 -1.31 -1.01; O 1.04 -1.11 1.95; O 0.55 2.48 0.06; O -0.08 -2.50 -0.78; O 1.88 0.31 -1.96; In -1.46 2.22 0.85; In -1.07 -0.74 2.48; In 0.86 -3.10 1.09", "imaginary_wavenumber_cm⁻¹": 66}, "end": {"hydrogen_is": "H on metal", "hydrogen": [{"nearest_O_Å": 2.418, "its_metals": "In at 1.89 Å (6 O), In at 2.00 Å (5 O)", "Bader_charge_e": -0.43}]}, "end_over_the_start_eV": {"r²SCAN": -0.18, "HSE06": -0.12, "DD-PBE0": -0.12, "HISS": -0.07, "HSE06, relaxed": -0.11}, "barrier_eV": {"r²SCAN": 0.5, "HSE06": 0.5, "DD-PBE0": 0.5, "HISS": 0.58, "HSE06, relaxed": 0.49}, "barrier's_range_across_methods": {"eV": 0.09, "percent_of_their_mean": 18}, "zero-point_change_eV": -0.04, "rates": {"100 °C": {"prefactor_THz": 85.0, "log10_of_the_rate_per_second": {"HSE06": 7.1, "DD-PBE0": 7.2, "HISS": 6.1, "HSE06, relaxed": 7.3}, "range_in_decades": 1.2, "H's_rate_over_D's": 1.2}, "250 °C": {"prefactor_THz": 77.0, "log10_of_the_rate_per_second": {"HSE06": 9.0, "DD-PBE0": 9.1, "HISS": 8.3, "HSE06, relaxed": 9.2}, "range_in_decades": 0.9, "H's_rate_over_D's": 1.1}, "400 °C": {"prefactor_THz": 73.0, "log10_of_the_rate_per_second": {"HSE06": 10.1, "DD-PBE0": 10.1, "HISS": 9.5, "HSE06, relaxed": 10.2}, "range_in_decades": 0.7, "H's_rate_over_D's": 1.1}}, "notes": ["At the saddle, in r²SCAN, the highest filled level lies over the conduction edge or within 0.3 eV of it, so in a larger cell the band may take its electrons."]}, {"hop": "H moves among the metals", "saddles_on_the_way": 1, "H_moves_Å": [3.8], "film's_change": {"furthest_move": "O by 1.25 Å", "move_over_0.5_Å": "3 O", "bonds_broken": "3 In–O", "bonds_made": "2 Sn–O"}, "saddle": {"its_unstable_mode_moves_most": "H", "hydrogen": [{"nearest_O_Å": 2.261, "its_metals": "In at 1.80 Å (4 O)", "Bader_charge_e": -0.36}], "atoms_within_3.5_Å_of_the_moving_H_xyz": "H 0.00 0.00 0.00; In -1.22 1.28 -0.35; O 1.77 0.61 -1.27; O -0.03 -2.06 -1.17; O -2.00 0.12 1.31; In 1.99 1.23 0.79; O 0.11 2.43 1.01; In -1.85 -1.93 0.40; O -0.83 1.35 -2.53; Sn 1.95 -1.34 -1.90; O 2.29 -0.76 1.88; O -0.61 -2.25 2.09; O -2.61 -1.07 -1.39; Sn -1.20 -1.53 -2.76; O 2.28 -2.49 -0.15", "imaginary_wavenumber_cm⁻¹": 104}, "end": {"hydrogen_is": "H on metal", "hydrogen": [{"nearest_O_Å": 2.44, "its_metals": "In at 1.72 Å (5 O)", "Bader_charge_e": -0.34}]}, "end_over_the_start_eV": {"r²SCAN": 0.37, "HSE06": 0.31, "DD-PBE0": 0.3, "HISS": 0.27, "HSE06, relaxed": 0.31}, "barrier_eV": {"r²SCAN": 0.7, "HSE06": 0.73, "DD-PBE0": 0.72, "HISS": 0.81, "HSE06, relaxed": 0.74}, "barrier's_range_across_methods": {"eV": 0.11, "percent_of_their_mean": 15}, "zero-point_change_eV": -0.06, "rates": {"100 °C": {"prefactor_THz": 64.0, "log10_of_the_rate_per_second": {"HSE06": 4.0, "DD-PBE0": 4.1, "HISS": 2.8, "HSE06, relaxed": 3.8}, "range_in_decades": 1.3, "H's_rate_over_D's": 1.3}, "250 °C": {"prefactor_THz": 49.0, "log10_of_the_rate_per_second": {"HSE06": 6.7, "DD-PBE0": 6.7, "HISS": 5.8, "HSE06, relaxed": 6.5}, "range_in_decades": 0.9, "H's_rate_over_D's": 1.2}, "400 °C": {"prefactor_THz": 44.0, "log10_of_the_rate_per_second": {"HSE06": 8.2, "DD-PBE0": 8.2, "HISS": 7.5, "HSE06, relaxed": 8.1}, "range_in_decades": 0.7, "H's_rate_over_D's": 1.2}}, "notes": ["At the saddle, in r²SCAN, the highest filled level lies over the conduction edge or within 0.3 eV of it, so in a larger cell the band may take its electrons."]}]}], "note_on_the_runs": "A run of rough relaxations has up to four, with the time of all and the steps of the longest.", "run_times": ["rough r²SCAN relaxations of a search, in our DFT code, 10 runs (156 atoms): 258 to 1,348 s each on 4 vCPUs (AMD EPYC, Intel Xeon).", "rough r²SCAN bands, with their saddles and descents, in our DFT code, 65 runs (156 atoms): 182 to 7,410 s each on 4 vCPUs (AMD EPYC, Intel Xeon).", "r²SCAN saddle search and single point, in our DFT code, 6 runs (156 atoms): 288 to 889 s each on 8 vCPUs (Intel Xeon).", "single points in HSE06, DD-PBE0, HISS, with the search for lower states, in our DFT code, 8 runs (156 atoms): 41 to 95 s each on one H100.", "HSE06 saddle search and single point, in our DFT code, 2 runs (156 atoms): 28 s each on one H100.", "r²SCAN relaxation and single point, in our DFT code, 5 runs (156 atoms): 242 to 336 s each on 8 vCPUs (AMD EPYC, Intel Xeon).", "HSE06 relaxation and single point, in our DFT code, 4 runs (156 atoms): 297 to 607 s each on 16 vCPUs (AMD EPYC).", "the whole cell's rough r²SCAN force constants, by finite differences, in our DFT code, 7 runs (156 atoms): 2,750 to 4,440 s each on 16 vCPUs (AMD EPYC, Intel Xeon).", "HSE06 saddle search and single point, in our DFT code, 3 runs (156 atoms): 742 to 957 s each on 16 vCPUs (AMD EPYC).", "single points in HSE06, DD-PBE0, HISS, with the search for lower states, in our DFT code, 2 runs (156 atoms): 619 to 863 s each on 16 vCPUs (AMD EPYC).", "HSE06 relaxation and single point, in our DFT code (156 atoms): 26 s on one H100.", "the whole cell's rough r²SCAN force constants, by finite differences, in our DFT code, 2 runs (156 atoms): 187 to 227 s each on one H100.", "single points in r²SCAN, HSE06, DD-PBE0, HISS, with the search for lower states, in our DFT code, 4 runs (156 atoms): 38 to 59 s each on one H100."]}